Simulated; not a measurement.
{"material": "amorphous Si₈₃H₁₀N₇ at 2.344 g/cm³", "family": "covalent amorphous films", "design": {"base": "Si", "second": "H", "second_percent": 10, "third": "N", "third_percent": 7, "fourth": null, "fourth_percent": 0, "packing": 100}, "nominal_atomic_percent": {"H": 10.0, "N": 7.0, "Si": 83.0}, "method": "One cell of this glass, which learned potentials quenched from the melt and DFT then relaxed. One cell's values scatter about the glass's. Springs hindered gas molecules from forming while it was hot, and where there is Si they also hinder any O from bonding to C or H. The density is an input. So fast a quench leaves far more dangling bonds than a real film has, and the composition may really crystallise or unmix. VASP then calculated the cells in r²SCAN+rVV10 at one k-point, without spin. A cell counts as relaxed if no force is over 0.15 eV/Å. A learned potential proposes how the ions follow a strain or a field, and directions in which it slides are pinned. That can leave one cell's modulus a fifth too high. The moduli are Voigt's averages, an upper bound. Neighbours are counted within 0.4 Å of the sum of their covalent radii but not across four-membered rings, and their means are over the atoms other than hydrogen. The mean bond length averages each kind of bond's median, and leaves out bonds to hydrogen. The formation energy is from the elements' crystals and molecules, whose runs had their own cutoff and k-meshes, with no correction. The electrons' responses are plain r²SCAN's. The spectrum is of independent electrons on a finer mesh, with the empty bands raised by HSE06's shift. The index is at 633 nm, from ε∞ in a finite field, with that spectrum's dispersion. A defect's absorption can pull a cell's index below √ε∞.", "check_against_measurements": {"summary": "Against measurements on deposited films, at their measured densities, this method's mean error, and its root-mean-square error in a change, were: Young's modulus 15% high and 31% (9 cases, and 4 with no value); index 31% high and 76% (10 cases, and 7 with no value); dielectric constant κ 4% low and 23% (13 cases, and 1 with no value). Over amorphous materials of all sorts, they were 1% high and 2% for 50 bond lengths, and 1% high and 13% for 53 coordination numbers. The index did no better than predicting no change. No formation energy or thermal conductivity was compared.", "properties": {"Young's modulus": {"bar": "missed, with an error in a change of 31%, against a bar of 22% and 143% for predicting no change", "least_change_taken_as_resolved": "37%"}, "dielectric constant κ": {"bar": "missed, with an error in a change of 23%, against a bar of 15% and 40% for predicting no change", "least_change_taken_as_resolved": "27%"}, "mean bond length": {"bar": "missed, with an error in a change of 2.7% among films, against a bar of 2% and 22% for predicting no change", "least_change_taken_as_resolved": "4%"}, "mean coordination number": {"bar": "missed, with an error in a change of 13% (15% among films), against a bar of 10% and 69% for predicting no change", "least_change_taken_as_resolved": "17%"}}, "failed": {"refractive index": "an error in a change of 76%, against a bar of 3.5% and 18% for predicting no change"}}, "atoms_in_the_cell": {"H": 11, "N": 7, "Si": 88}, "density_g_per_cm3": 2.344, "youngs_modulus_gpa": 103.572, "mean_coordination": 3.937, "mean_bond_length_angstrom": 2.272, "formation_energy_ev_per_atom": 0.152, "pressure_gpa": 2.904, "bulk_modulus_gpa": 77.185, "shear_modulus_gpa": 40.573, "hse06_gap_between_levels_at_gamma_ev": 0.489, "failures": ["It gave no response to a field. Its gap in r²SCAN is under 0.25 eV, which is too narrow for a finite field."], "structure_from_the_learned_potential": {"cubic_cell_side_angstrom": 12.228, "positions_angstrom": {"H": [[1.091, 12.156, 0.003], [1.104, 2.023, 1.384], [11.805, 11.701, 2.832], [9.295, 2.046, 1.187], [1.939, 1.799, 11.417], [9.388, 11.762, 10.414], [11.791, 1.675, 10.026], [11.749, 3.545, 11.364], [0.115, 4.053, 8.709], [10.409, 3.383, 9.465], [1.924, 0.004, 1.692]], "N": [[8.704, 0.881, 3.462], [1.855, 11.355, 4.09], [9.247, 5.939, 0.919], [8.232, 1.17, 6.338], [11.28, 6.933, 6.015], [0.718, 9.425, 6.002], [0.105, 4.239, 6.147]], "Si": [[6.773, 5.868, 9.445], [8.692, 7.758, 3.66], [3.231, 0.542, 7.038], [7.265, 4.041, 5.289], [6.921, 9.368, 11.051], [3.345, 8.542, 0.926], [8.893, 0.833, 7.967], [0.186, 5.749, 5.342], [5.823, 10.828, 4.788], [1.049, 2.144, 2.867], [3.048, 4.732, 1.615], [3.403, 1.847, 11.175], [10.9, 11.558, 7.823], [5.849, 5.807, 5.689], [9.533, 10.588, 5.945], [5.783, 7.364, 11.024], [1.389, 7.819, 3.74], [4.746, 0.293, 0.138], [2.18, 7.13, 9.689], [1.289, 11.471, 10.927], [11.484, 0.839, 5.865], [2.44, 6.39, 5.641], [9.389, 11.587, 0.596], [0.919, 5.579, 1.11], [11.907, 9.779, 10.955], [1.974, 9.779, 4.809], [6.831, 0.014, 8.869], [2.77, 10.716, 8.043], [7.623, 5.196, 1.062], [9.286, 2.337, 2.651], [7.714, 7.391, 5.697], [3.209, 4.108, 8.151], [11.867, 8.342, 5.143], [7.772, 0.121, 2.129], [3.672, 8.369, 10.875], [8.932, 6.84, 8.883], [4.412, 9.243, 7.462], [4.352, 7.078, 4.384], [9.207, 4.198, 6.626], [11.828, 5.348, 3.042], [0.532, 9.915, 7.65], [0.979, 3.726, 7.533], [6.084, 1.65, 1.469], [5.025, 5.685, 7.861], [1.238, 7.846, 1.461], [5.998, 2.156, 8.449], [6.289, 10.607, 2.588], [11.298, 3.148, 3.335], [3.34, 7.243, 7.712], [4.195, 6.691, 2.11], [4.374, 1.523, 3.221], [8.613, 9.349, 0.364], [9.885, 7.35, 0.064], [3.433, 10.638, 10.249], [11.544, 8.864, 0.835], [7.445, 9.696, 5.986], [5.712, 11.33, 10.678], [0.133, 8.173, 9.36], [4.25, 10.628, 1.5], [4.215, 9.277, 5.186], [10.721, 10.591, 2.145], [10.033, 10.579, 9.77], [6.691, 2.005, 6.22], [10.193, 9.453, 4.079], [6.574, 10.062, 8.024], [8.324, 9.087, 9.254], [2.896, 11.93, 2.771], [7.159, 3.567, 9.913], [3.604, 4.319, 5.549], [4.019, 4.009, 11.845], [9.162, 0.451, 5.074], [10.841, 6.569, 10.278], [8.06, 4.216, 3.125], [11.06, 3.165, 5.62], [6.171, 6.934, 1.052], [2.383, 4.902, 10.283], [7.302, 8.63, 2.098], [9.632, 5.908, 2.651], [0.234, 0.567, 9.281], [3.756, 1.955, 8.817], [2.957, 3.342, 3.502], [9.68, 6.513, 6.676], [4.961, 0.712, 5.35], [0.164, 4.879, 11.206], [1.111, 1.43, 7.3], [0.505, 0.197, 3.985], [6.39, 3.523, 12.149], [9.143, 3.075, 8.757]]}}, "structure_relaxed_by_dft": {"cubic_cell_side_angstrom": 12.228, "positions_angstrom": {"H": [[1.093, 12.173, 0.06], [1.199, 2.109, 1.353], [11.796, 11.73, 2.819], [9.287, 2.012, 1.205], [1.958, 1.782, 11.401], [9.33, 11.714, 10.441], [11.965, 1.823, 10.152], [11.719, 3.553, 11.382], [0.128, 4.204, 8.628], [10.463, 3.357, 9.469], [1.932, 12.206, 1.677]], "N": [[8.745, 0.838, 3.512], [1.863, 11.393, 4.107], [9.231, 5.926, 0.907], [8.255, 1.121, 6.371], [11.24, 6.938, 5.961], [0.642, 9.481, 5.994], [0.182, 4.269, 6.043]], "Si": [[6.782, 5.843, 9.447], [8.663, 7.737, 3.653], [3.187, 0.534, 7.058], [7.277, 3.975, 5.297], [6.898, 9.341, 11.066], [3.339, 8.57, 0.897], [8.947, 0.815, 7.997], [0.19, 5.798, 5.253], [5.8, 10.8, 4.747], [1.055, 2.17, 2.84], [3.047, 4.734, 1.578], [3.427, 1.823, 11.18], [10.928, 11.574, 7.975], [5.853, 5.742, 5.704], [9.569, 10.495, 6.037], [5.756, 7.327, 11.005], [1.344, 7.877, 3.747], [4.769, 0.285, 0.151], [2.149, 7.141, 9.676], [1.272, 11.498, 10.971], [11.5, 0.888, 5.833], [2.417, 6.538, 5.629], [9.366, 11.63, 0.564], [0.916, 5.586, 1.072], [11.902, 9.774, 11.004], [1.949, 9.823, 4.85], [6.899, 12.203, 8.891], [2.752, 10.691, 8.045], [7.612, 5.162, 1.063], [9.286, 2.301, 2.667], [7.677, 7.379, 5.689], [3.216, 4.07, 8.184], [11.781, 8.398, 5.123], [7.805, 0.071, 2.173], [3.661, 8.377, 10.846], [8.938, 6.822, 8.879], [4.448, 9.247, 7.515], [4.362, 7.105, 4.347], [9.235, 4.15, 6.615], [11.814, 5.366, 2.972], [0.504, 9.945, 7.666], [0.982, 3.75, 7.485], [6.115, 1.612, 1.513], [5.018, 5.631, 7.873], [1.249, 7.846, 1.453], [6.028, 2.103, 8.473], [6.295, 10.579, 2.555], [11.299, 3.169, 3.274], [3.361, 7.255, 7.727], [4.172, 6.708, 2.079], [4.389, 1.518, 3.233], [8.594, 9.349, 0.376], [9.857, 7.354, 0.06], [3.413, 10.655, 10.247], [11.515, 8.829, 0.871], [7.442, 9.697, 5.945], [5.712, 11.316, 10.684], [0.113, 8.205, 9.36], [4.25, 10.631, 1.503], [4.194, 9.282, 5.24], [10.651, 10.586, 2.13], [10.004, 10.54, 9.811], [6.707, 1.943, 6.248], [10.108, 9.483, 4.06], [6.613, 10.059, 7.983], [8.308, 9.061, 9.262], [2.904, 11.932, 2.765], [7.188, 3.531, 9.914], [3.615, 4.525, 5.405], [4.033, 4.013, 11.817], [9.202, 0.369, 5.131], [10.836, 6.581, 10.287], [8.082, 4.2, 3.135], [11.102, 3.19, 5.562], [6.153, 6.889, 1.03], [2.379, 4.905, 10.276], [7.286, 8.583, 2.086], [9.612, 5.91, 2.652], [0.198, 0.634, 9.373], [3.791, 1.921, 8.833], [2.98, 3.355, 3.466], [9.656, 6.474, 6.663], [4.948, 0.675, 5.376], [0.147, 4.877, 11.177], [1.049, 1.421, 7.337], [0.507, 0.231, 3.966], [6.401, 3.49, 12.151], [9.191, 3.064, 8.765]]}}, "run_times": ["melt and quenches on learned NEPs in LAMMPS, and an anneal on PET-MAD-S 1.6, 6 runs (106 to 107 atoms): 2,936 to 5,071 s each on 4 vCPUs (AMD EPYC, Intel Xeon).", "r²SCAN+rVV10 relaxation in VASP, 6 runs (106 to 107 atoms): 636 to 1,157 s each on 16 vCPUs (AMD EPYC).", "r²SCAN response to a field in VASP, 2 runs (106 to 107 atoms): 1,621 to 2,206 s each on 16 vCPUs (AMD EPYC).", "r²SCAN+rVV10 force constants in VASP, 2 runs (106 to 107 atoms): 737 to 978 s each on 16 vCPUs (AMD EPYC, Intel Xeon).", "r²SCAN+rVV10 elastic constants in VASP, 6 runs (106 to 107 atoms): 817 to 1,553 s each on 16 vCPUs (AMD EPYC, Intel Xeon).", "HSE06 levels in VASP, 4 runs (106 to 107 atoms): 113 to 170 s each on 16 vCPUs (Intel Xeon).", "r²SCAN optical spectrum in VASP, 4 runs (106 to 107 atoms): 535 to 743 s each on 16 vCPUs (Intel Xeon).", "r²SCAN response to a field in VASP, with no result, 2 runs: 104 to 137 s each on 16 vCPUs (AMD EPYC, Intel Xeon)."]}